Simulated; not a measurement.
{"material": "amorphous ScTaO₄ on 4H-SiC", "family": "amorphous insulators on GaN and silicon carbide", "design": {"channel": "4H-SiC", "host": "Sc", "guest": "Ta", "share": 0.5, "nitrogen": 0}, "what": "one cell of amorphous ScTaO₄", "formula": "Sc17Ta17O68", "method": "Quenched from the melt with the learned potential PET-MAD, which also gave the vibrations, and relaxed with its cell in r²SCAN (our DFT code). The gap with vibrations is from one snapshot, so its difference from the gap at rest is noisy. A gap is at Γ. It passes over one filled level for every 20 anions, and up to as many empty ones that are spread over fewer than ten atoms. The optical permittivity is from r²SCAN in VASP.", "check_against_measurements": {"summary": "Barriers for holes were compared with 18 photoemission values from three groups, mostly of simple oxides on GaN. A change of insulator within one group's values was 0.63 eV off, against 1.03 eV for predicting no change, but among the metal oxides alone it was hardly better than predicting no change. Barriers for electrons failed the same check (1.6 eV off, no better than no change), and oxynitrides, the interface's own dipole and the other properties are unchecked.", "properties": {"barrier for holes": {"bar": "missed, with an error in a change of 0.63 eV, where 0.5 was allowed and predicting no change gives 1.03", "least_change_taken_as_resolved": "0.65 eV"}}, "failed": {"barrier for electrons": "an error in a change of 1.63 eV, against a bar of 0.50 and 1.60 for predicting no change"}}, "known_limit": "Against 12 measured cases on GaN and SiC, ten of this method's conduction edges were within about 0.8 eV, as often high as low. MgO's was about 3 eV too low, and that of an oxide of Al and Ti 1.5 eV too high. So a change in the barrier for electrons between insulators was no better than predicting none.", "caveats": ["By our own rule, a cell is partly crystallised if its cations' strongest Bragg peak is over half a perfect crystal's. Glassy ones have 0.15 to 0.4 of it, and some lie between.", "The hybrid's gaps of these glasses can miss those of real films by about 2 eV either way. Silica's is 9.9 eV against a measured 8.9 (Afanas'ev and Stesmans, 2000), and MgO's barriers on GaN are 2.3 eV for holes and 0.1 for electrons, against a measured 1.2 and 2.8 (Supardan and colleagues, 2019)."], "quench_ps": 14.1, "partly_crystallised": false, "density_g_cm3": 5.504, "optical_permittivity_zz": 3.745, "gap_ev": {"r2scan": 4.109, "hse06": 5.204, "dielectric_dependent_pbe0": 6.135, "dielectric_dependent_pbe0_with_vibrations": 5.966}, "cations": {"Sc": {"anions_around": 5.588, "median_bond_angstrom": 2.089}, "Ta": {"anions_around": 5.235, "median_bond_angstrom": 1.957}}, "largest_force_left_ev_angstrom": 0.029, "structure_from_learned_potential": {"lattice_angstrom": [[11.367, 0.0, 0.0], [0.0, 11.367, 0.0], [0.0, 0.0, 11.367]], "sites_fractional": [["O", 0.0973, 0.3115, 0.0047], ["O", 0.8806, 0.3393, 0.3819], ["O", 0.5333, 0.8657, 0.1737], ["O", 0.1623, 0.8134, 0.9066], ["Ta", 0.4558, 0.1431, 0.4845], ["O", 0.69, 0.8814, 0.7731], ["O", 0.3065, 0.1515, 0.5537], ["O", 0.04, 0.5679, 0.0269], ["O", 0.9287, 0.8453, 0.8327], ["Ta", 0.1249, 0.922, 0.0447], ["Sc", 0.6815, 0.4106, 0.0986], ["Sc", 0.3599, 0.4316, 0.5354], ["O", 0.0221, 0.2405, 0.583], ["O", 0.7295, 0.4036, 0.9303], ["Sc", 0.0481, 0.0518, 0.3297], ["O", 0.836, 0.4903, 0.1649], ["O", 0.1004, 0.6337, 0.7717], ["Sc", 0.3006, 0.9389, 0.2808], ["Ta", 0.6371, 0.7253, 0.1391], ["O", 0.686, 0.1526, 0.8365], ["O", 0.4506, 0.9952, 0.4072], ["O", 0.4967, 0.0591, 0.0161], ["O", 0.1451, 0.6642, 0.2381], ["O", 0.6125, 0.7193, 0.3119], ["Sc", 0.5895, 0.8994, 0.353], ["O", 0.3651, 0.0506, 0.7429], ["Sc", 0.9523, 0.6237, 0.523], ["Ta", 0.6596, 0.5611, 0.6164], ["O", 0.9212, 0.5993, 0.3501], ["O", 0.6972, 0.4012, 0.6801], ["O", 0.3801, 0.5442, 0.2969], ["O", 0.9435, 0.4033, 0.7896], ["O", 0.6663, 0.029, 0.2701], ["O", 0.8666, 0.6213, 0.8926], ["Ta", 0.101, 0.8695, 0.5411], ["Sc", 0.6125, 0.2475, 0.7068], ["O", 0.4178, 0.8632, 0.8641], ["Sc", 0.7985, 0.011, 0.8522], ["Ta", 0.808, 0.4705, 0.3275], ["Ta", 0.3397, 0.2056, 0.7252], ["Ta", 0.769, 0.8569, 0.6209], ["O", 0.6387, 0.5891, 0.7871], ["Sc", 0.0548, 0.3629, 0.4058], ["O", 0.2538, 0.4562, 0.6841], ["O", 0.828, 0.0167, 0.6594], ["Ta", 0.2547, 0.6505, 0.355], ["Ta", 0.4565, 0.9049, 0.0209], ["Sc", 0.9649, 0.643, 0.1731], ["Ta", 0.2817, 0.2587, 0.3], ["O", 0.1897, 0.9462, 0.4295], ["O", 0.5814, 0.7761, 0.9825], ["O", 0.0437, 0.4782, 0.5452], ["O", 0.4398, 0.2706, 0.3773], ["O", 0.01, 0.7895, 0.0588], ["O", 0.2918, 0.6061, 0.523], ["O", 0.1844, 0.2406, 0.7751], ["O", 0.5928, 0.1343, 0.571], ["O", 0.4666, 0.2493, 0.8284], ["O", 0.7092, 0.9044, 0.4821], ["O", 0.2872, 0.3463, 0.1648], ["O", 0.1296, 0.9458, 0.2133], ["O", 0.6371, 0.7334, 0.6178], ["Ta", 0.2515, 0.6305, 0.689], ["Sc", 0.257, 0.9211, 0.7955], ["O", 0.5168, 0.5217, 0.5285], ["Ta", 0.8068, 0.4887, 0.8155], ["O", 0.1093, 0.991, 0.6798], ["O", 0.9084, 0.0889, 0.2403], ["O", 0.7131, 0.2289, 0.1039], ["O", 0.0789, 0.438, 0.2385], ["O", 0.7243, 0.5575, 0.4537], ["O", 0.9508, 0.1279, 0.807], ["O", 0.2117, 0.0316, 0.9327], ["O", 0.5182, 0.3516, 0.0569], ["O", 0.4478, 0.2992, 0.6183], ["O", 0.2201, 0.8035, 0.6503], ["O", 0.012, 0.0359, 0.022], ["O", 0.5743, 0.5725, 0.1255], ["O", 0.7958, 0.7263, 0.1454], ["O", 0.9268, 0.7991, 0.5823], ["Sc", 0.5598, 0.75, 0.7995], ["Ta", 0.9815, 0.0938, 0.6456], ["O", 0.9868, 0.0038, 0.4924], ["O", 0.1066, 0.7202, 0.4637], ["O", 0.1217, 0.209, 0.3328], ["O", 0.7633, 0.9906, 0.0258], ["Sc", 0.0878, 0.161, 0.9198], ["O", 0.309, 0.8909, 0.0968], ["Sc", 0.5739, 0.2072, 0.9683], ["Sc", 0.0809, 0.3808, 0.6888], ["Ta", 0.0069, 0.7217, 0.8958], ["Sc", 0.412, 0.4715, 0.1178], ["O", 0.648, 0.4255, 0.2866], ["O", 0.3468, 0.7789, 0.3438], ["O", 0.8297, 0.5834, 0.6529], ["O", 0.3182, 0.1091, 0.2498], ["Sc", 0.5554, 0.5591, 0.3563], ["O", 0.2378, 0.3763, 0.425], ["O", 0.3907, 0.66, 0.7576], ["Ta", 0.1385, 0.4467, 0.0838], ["Ta", 0.7687, 0.0838, 0.159], ["O", 0.2785, 0.52, 0.0268]]}, "structure_after_r2scan": {"lattice_angstrom": [[11.07, -0.11, 0.001], [-0.11, 11.648, -0.174], [0.001, -0.174, 11.535]], "sites_fractional": [["O", 0.0927, 0.2943, 0.027], ["O", 0.8731, 0.3502, 0.3779], ["O", 0.5251, 0.8571, 0.1716], ["O", 0.1543, 0.8262, 0.8877], ["Ta", 0.4611, 0.1282, 0.4807], ["O", 0.6769, 0.8969, 0.766], ["O", 0.3123, 0.1394, 0.5534], ["O", 0.0359, 0.5394, 0.0509], ["O", 0.908, 0.8499, 0.8076], ["Ta", 0.1232, 0.9237, 0.0356], ["Sc", 0.686, 0.4082, 0.0987], ["Sc", 0.3588, 0.4363, 0.5504], ["O", 0.0191, 0.2429, 0.5852], ["O", 0.7294, 0.4092, 0.9316], ["Sc", 0.0552, 0.0458, 0.327], ["O", 0.8355, 0.4927, 0.167], ["O", 0.088, 0.6504, 0.753], ["Sc", 0.2996, 0.9231, 0.2721], ["Ta", 0.6311, 0.7191, 0.132], ["O", 0.688, 0.1623, 0.8349], ["O", 0.4565, 0.9836, 0.4019], ["O", 0.5027, 0.0577, 0.0238], ["O", 0.1409, 0.6711, 0.2354], ["O", 0.6127, 0.7177, 0.3044], ["Sc", 0.5976, 0.8964, 0.3425], ["O", 0.3736, 0.0535, 0.7411], ["Sc", 0.9482, 0.6229, 0.5217], ["Ta", 0.6664, 0.5641, 0.6263], ["O", 0.9223, 0.6076, 0.3451], ["O", 0.6997, 0.4085, 0.6878], ["O", 0.3782, 0.5425, 0.3032], ["O", 0.9471, 0.4082, 0.795], ["O", 0.6691, 0.0266, 0.2602], ["O", 0.8739, 0.6239, 0.9011], ["Ta", 0.0987, 0.8696, 0.5374], ["Sc", 0.6135, 0.2554, 0.7101], ["O", 0.4203, 0.8692, 0.8627], ["Sc", 0.7934, 0.0235, 0.8453], ["Ta", 0.8072, 0.481, 0.3273], ["Ta", 0.3421, 0.2037, 0.7227], ["Ta", 0.766, 0.8636, 0.6214], ["O", 0.6415, 0.5964, 0.792], ["Sc", 0.0514, 0.3559, 0.4158], ["O", 0.2473, 0.4728, 0.6897], ["O", 0.8272, 0.0223, 0.6547], ["Ta", 0.2462, 0.6477, 0.3535], ["Ta", 0.4612, 0.9061, 0.0188], ["Sc", 0.9628, 0.6469, 0.164], ["Ta", 0.2819, 0.2473, 0.3138], ["O", 0.1852, 0.9315, 0.418], ["O", 0.5833, 0.7796, 0.9794], ["O", 0.0388, 0.4782, 0.5464], ["O", 0.4495, 0.2486, 0.3762], ["O", 0.0106, 0.7846, 0.0381], ["O", 0.2923, 0.6041, 0.5203], ["O", 0.1858, 0.2436, 0.7739], ["O", 0.5936, 0.1393, 0.5768], ["O", 0.4677, 0.2496, 0.8305], ["O", 0.7017, 0.9023, 0.4848], ["O", 0.2949, 0.3283, 0.181], ["O", 0.1234, 0.9371, 0.2024], ["O", 0.6451, 0.7318, 0.6237], ["Ta", 0.2482, 0.6427, 0.6781], ["Sc", 0.2624, 0.9287, 0.788], ["O", 0.5216, 0.5216, 0.5366], ["Ta", 0.8093, 0.4921, 0.8213], ["O", 0.1131, 0.9924, 0.6732], ["O", 0.915, 0.0844, 0.234], ["O", 0.7208, 0.2306, 0.1044], ["O", 0.0994, 0.4369, 0.2664], ["O", 0.7356, 0.565, 0.4644], ["O", 0.9557, 0.1264, 0.8035], ["O", 0.2162, 0.0337, 0.931], ["O", 0.5209, 0.3429, 0.0619], ["O", 0.4422, 0.3054, 0.6258], ["O", 0.2245, 0.8115, 0.6422], ["O", 0.0086, 0.0328, 0.0139], ["O", 0.5732, 0.5693, 0.1083], ["O", 0.7934, 0.7282, 0.1389], ["O", 0.9245, 0.8018, 0.573], ["Sc", 0.5596, 0.7562, 0.7991], ["Ta", 0.9853, 0.0961, 0.6418], ["O", 0.9899, 0.006, 0.4909], ["O", 0.1073, 0.7152, 0.467], ["O", 0.1126, 0.2063, 0.3413], ["O", 0.7607, 0.9995, 0.0157], ["Sc", 0.0915, 0.1595, 0.9212], ["O", 0.3064, 0.89, 0.0874], ["Sc", 0.5723, 0.2046, 0.9691], ["Sc", 0.0807, 0.3849, 0.6878], ["Ta", 0.9964, 0.7391, 0.8714], ["Sc", 0.4168, 0.4587, 0.134], ["O", 0.6378, 0.4463, 0.2866], ["O", 0.3454, 0.7713, 0.3448], ["O", 0.8389, 0.5849, 0.6637], ["O", 0.2994, 0.0933, 0.2708], ["Sc", 0.5514, 0.5715, 0.3705], ["O", 0.2446, 0.3563, 0.4448], ["O", 0.3916, 0.6721, 0.7475], ["Ta", 0.1374, 0.4301, 0.1056], ["Ta", 0.7727, 0.0864, 0.1524], ["O", 0.2786, 0.5013, 0.0477]]}, "run_times": ["r²SCAN and HSE06 on the channel's crystal in our DFT code (8 atoms): 8 s on 16 vCPUs (Intel Xeon).", "melt, quench and vibrations of the glass with PET-MAD, 6 runs (102 atoms): 1,487 to 1,581 s each on 4 vCPUs (AMD EPYC).", "r²SCAN relaxation of the glass in our DFT code, 6 runs (102 atoms): 207 to 460 s each on 16 vCPUs (AMD EPYC).", "levels of the glass in our DFT code, once with HSE06 and twice with dielectric-dependent PBE0, 6 runs (102 atoms): 228 to 411 s each on 16 vCPUs (AMD EPYC).", "melt and quench of the insulator on the channel with PET-MAD, 10 runs (276 atoms): 1,084 to 2,004 s each on 16 vCPUs (AMD EPYC).", "r²SCAN relaxation of the stack in our DFT code, 10 runs (372 atoms): 209 to 361 s each on 16 vCPUs (AMD EPYC)."]}